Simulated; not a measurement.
{"formula": "YTiO3", "space_group": "Cc", "property": "surface energy and band edges", "of": {"face": "(1 1 0)", "terminations": ["Ti, with Y2TiO6 at 0.30 Å, Y2TiO6 at 2.04 Å, Ti at 2.35 Å and Ti at 3.51 Å beneath it as cut", "Y2TiO4, with 2 O at 0.20 Å beneath it as cut"]}, "method": {"name": "r²SCAN+U (U = 1.4 eV on Ti) on a slab", "program": "dft"}, "notes": ["The slab's two sides differ, so its energy and stress are their means, and any pair of numbers is in the order of the terminations.", "With a U, the d or f electrons at a face may have several states, and no other was sought.", "The slab is bare and stoichiometric. A learned potential (PET-OMat) chose its cut.", "The remaining notes are on the crystal's structure and ground state.", "r²SCAN+U can choose the wrong magnetic order, or give one to a crystal that really has none.", "A U can give moments to a compound with one d electron that really has none, as it does the metal SrVO₃, and VO₂, whose ions really pair.", "With a U, an order of the d orbitals can distort a crystal far more than it really does."], "caution": "Some of these results are doubtful; see the notes after them.", "structure": {"cell": {"a": 10.591, "b": 6.117, "c": 11.811, "beta": 90.35}, "sites": [["Y", "4a", 0, 0.0021, 0], ["Y", "4a", 0.1618, 0.4982, 0.4586], ["Y", "4a", 0.3275, 0.0033, 0.0019], ["Ti", "4a", 0.1846, 0.1871, 0.7336], ["Ti", "4a", 0.3304, 0.3902, 0.2338], ["Ti", "4a", 0.4692, 0.1922, 0.734], ["O", "4a", 0.0047, 0.0045, 0.7166], ["O", "4a", 0.0064, 0.345, 0.0734], ["O", "4a", 0.158, 0.492, 0.2585], ["O", "4a", 0.1631, 0.1481, 0.9036], ["O", "4a", 0.1641, 0.193, 0.5625], ["O", "4a", 0.3184, 0.3535, 0.0717], ["O", "4a", 0.3299, 0.0105, 0.2122], ["O", "4a", 0.3444, 0.3228, 0.3923], ["O", "4a", 0.4808, 0.1782, 0.8961]], "relaxed_in": "r²SCAN+U (U = 1.4 eV on Ti)", "starting_structure": "a calculated one from the Alexandria database", "slab": {"atoms": 90, "thickness_A": 15.9, "surface_cell": {"a": 6.12, "b": 11.81, "gamma": 90.3}}}, "values": {"mean_surface_energy_J_per_m2": null, "ionisation_energy_eV": null, "electron_affinity_eV": null}, "ground_state": {"method": "r²SCAN+U", "program": "dft", "energy_above_hull_meV_per_atom": 43, "magnetic_order": "antiferromagnetic", "kind_of_order_is_decided_in_this_method": false}, "notes_on_the_results": {"notes": ["Those differ slightly, which adds to the error of any difference between the runs, and can by itself fail a check.", "As cut, the slab has an electric field inside, from a polar cut or from charge that passes between its sides, and it wasn't relaxed. Another termination of this face needn't have one. Such a field tilts a slab's levels, and makes its energy depend on its thickness. So its figures are unreliable, and none is given as a value.", "The cut breaks 11.1 Y–O (2.23 to 2.39 Å), 5.5 Ti–O (1.96 to 2.34 Å) and 2.8 Ti–Ti (2.95 to 3.01 Å) bonds per nm², for the two new faces together.", "The remaining notes are on the crystal's structure and ground state.", "The crystal's relaxation began in space group P6_3cm with 30 atoms in the primitive cell, and didn't keep that symmetry.", "The crystal lies 43 meV per atom above another structure of this formula, a measured one (COD 2101923) in space group Pnma.", "The magnetic order is undecided, since the lowest states are too close to rank with confidence."], "on_the_method": {"known_error": "None applies, since it gives no value."}}, "run_times": {"this_property": ["The learned potential PET-OMat, first guess at the structure, which DFT may not use (30 atoms): 12 s on 4 vCPUs (Intel Xeon).", "The learned potential PET-OMat, screening and relaxations of candidate slabs, 7 runs: from 15 s (at most 96 atoms) to 7.9 min (at most 96 atoms, 11 faces) on 16 vCPUs (AMD EPYC), summing to 19 min.", "r²SCAN+U single point, 9 runs (spin-polarised): from 34 s (30 atoms, 99 k-points) to 46 min (90 atoms, 45 k-points, cell with vacuum) on 16 vCPUs, summing to 96 min.", "r²SCAN+U single point (180 atoms, 9 k-points, spin-polarised, cell with vacuum): 61 min on 32 vCPUs (Intel Xeon).", "r²SCAN+U single point (90 atoms, 15 k-points, spin-polarised, cell with vacuum): 1.9 h on 16 vCPUs (Intel Xeon).", "r²SCAN+U single point, with its SCF unconverged (60 atoms, 25 k-points, spin-polarised, cell with vacuum): 58 min on 16 vCPUs (Intel Xeon).", "r²SCAN+U single point, unfinished, 2 runs (spin-polarised, cell with vacuum): 2.8 h (180 atoms, 30 k-points) and 5.0 h (60 atoms, 25 k-points) on 32 vCPUs (Intel Xeon).", "r²SCAN+U relaxation in a fixed cell, 2 runs (spin-polarised): 4.0 min (30 atoms, 99 k-points, 7 steps) and 27 min (120 atoms, 6 k-points, cell with vacuum, 14 steps) on 16 vCPUs (Intel Xeon).", "r²SCAN+U single point with band energies, 2 runs (30 atoms, bands at 1 k-point, spin-polarised): 18 s (50 k-points) and 39 s (24 k-points) on 16 vCPUs.", "HSE06 single point with band energies (30 atoms, 24 k-points, bands at 4 k-points, spin-polarised): 4.0 min on 16 vCPUs (AMD EPYC).", "Together these used 367 vCPU-hours.", "These runs were for 6 cuts of its faces together."]}}